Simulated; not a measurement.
{"formula": "Sb2O2(SO4)", "space_group": "P2_12_12", "property": "Seebeck coefficient against doping and temperature", "of": {"carriers": "electrons"}, "method": {"name": "Boltzmann equation at a constant relaxation time, on r²SCAN's bands with spin–orbit coupling and without rVV10", "program": "The DFT code and BoltzTraP2 26.3.1", "known_error": "In our only tests with gaps over 1 eV in r²SCAN, on three oxides and TiCoSb, whose gaps reach 2.2 eV, it fell short of all 14 measured coefficients, typically by a third. Our checks add no k-points between the lines that a note describes, so a value can occasionally be off by several times what they show, above all where many bands cross near an edge, as in a supercell."}, "notes": ["Each mass is that of one parabolic band with as many electrons and the same conductivity or Seebeck coefficient.", "The values without an axis are for grains of all orientations side by side.", "While one sign of carrier conducts, the coefficient depends on how the relaxation time changes with energy, and not on its length. The second set of values has scattering in proportion to the density of states, which in doped crystals missed measurements by more, nearly always falling short, and sometimes had the wrong sign.", "Doping only moves the Fermi level in the static crystal's bands, which is crude at 10²¹ per cm³. Phonon drag and polarons are left out, and whether the crystal can be so doped or so heated isn't calculated.", "The remaining notes are on the crystal's structure and ground state.", "The gap in r²SCAN+rVV10 is typically 20 to 30% too narrow, by our tests.", "With spin–orbit coupling a gap in r²SCAN+rVV10 is usually too narrow, so it needn't be nearer the real one than the gap without."], "caution": "Some of these results are doubtful; see the notes after them.", "values": {"net_doping_per_cm3": [1e+18, 1e+19, 1e+20, 1e+21], "seebeck_coefficient_microvolt_per_K": {"300 K": [-591, -394, -211, -90], "600 K": [-713, -515, -321, -151], "900 K": [-772, -574, -377, -190]}, "seebeck_coefficient_with_scattering_by_density_of_states_microvolt_per_K": {"300 K": [-515, -318, -132, -29], "600 K": [-621, -423, -230, -75], "900 K": [-690, -492, -296, -122]}, "seebeck_coefficient_by_axis_microvolt_per_K": {"a": {"300 K": [-588, -391, -208, -77], "600 K": [-704, -506, -312, -141], "900 K": [-768, -570, -373, -190]}, "b": {"300 K": [-603, -406, -224, -101], "600 K": [-727, -529, -334, -158], "900 K": [-778, -580, -382, -191]}, "c": {"300 K": [-567, -370, -183, -60], "600 K": [-678, -480, -287, -127], "900 K": [-752, -554, -358, -183]}}, "conductivity_over_relaxation_time_1e18_per_ohm_m_s": {"300 K": [0.023, 0.23, 2.2, 17], "600 K": [0.018, 0.18, 1.7, 15], "900 K": [0.014, 0.14, 1.4, 12]}, "conductivity_over_relaxation_time_by_axis_1e18_per_ohm_m_s": {"a": {"300 K": [0.012, 0.12, 1.1, 7.9], "600 K": [0.0083, 0.083, 0.81, 6.5], "900 K": [0.0064, 0.064, 0.63, 5.5]}, "b": {"300 K": [0.039, 0.39, 3.8, 34], "600 K": [0.034, 0.33, 3.3, 30], "900 K": [0.028, 0.28, 2.8, 25]}, "c": {"300 K": [0.019, 0.19, 1.7, 8.6], "600 K": [0.011, 0.11, 1.0, 7.2], "900 K": [0.0076, 0.076, 0.74, 6.1]}}, "fermi_level_above_the_conduction_band_bottom_eV": {"300 K": [-0.11, -0.05, 0.02, 0.13], "600 K": [-0.29, -0.17, -0.05, 0.1], "900 K": [-0.51, -0.33, -0.15, 0.05]}, "conductivity_mass_in_electron_masses": {"300 K": [1.2, 1.2, 1.3, 1.7], "600 K": [1.6, 1.6, 1.6, 1.9], "900 K": [2.0, 2.0, 2.0, 2.3]}, "seebeck_mass_in_electron_masses": {"300 K": [2.1, 2.1, 2.3, 3.2], "600 K": [2.7, 2.7, 2.8, 3.1], "900 K": [2.9, 2.9, 2.9, 2.9]}, "highest_power_factor_over_relaxation_time_1e10_W_per_m_K2_s": {"300 K": 14, "600 K": 33, "900 K": 44}, "doping_at_that_power_factor_per_cm3": {"300 K": 7e+20, "600 K": 1e+21, "900 K": 1e+21}, "seebeck_coefficient_at_that_power_factor_microvolt_per_K": {"300 K": -103, "600 K": -153, "900 K": -190}, "gap_of_these_bands_eV": 4.37}, "structure": {"cell": {"a": 4.993, "b": 10.84, "c": 4.956}, "sites": [["Sb", "4c", 0.1338, 0.3143, 0.2059], ["S", "2a", 0, 0, 0.191], ["O", "4c", 0.0073, 0.7497, 0.8648], ["O", "4c", 0.0433, 0.1089, 0.3636], ["O", "4c", 0.239, 0.9824, 0.0154]], "relaxed_in": "r²SCAN+rVV10", "starting_structure": "a guess, made by putting other elements into another crystal's structure, and relaxing or resizing it with learned potentials"}, "ground_state": {"method": "r²SCAN+rVV10", "program": "dft", "energy_above_hull_meV_per_atom": 0, "magnetic_order": "none"}, "notes_on_the_results": {"notes": ["The bands have a gap of 4.37 eV, against a gap of 4.49 eV without spin–orbit coupling.", "Within 0.3 eV of their bottom, the conduction bands have minima at a point near k = (0.29, 0, 0.26) (4 valleys, in one spin–orbit branch), at a point near k = (0.38, 0, 0.5) (2 valleys, in one spin–orbit branch, 0.09 eV higher), at a point near k = (0.33, 0, 0.32) (4 valleys, in one spin–orbit branch, 0.11 eV higher), at Γ (one valley, in one spin–orbit branch, 0.12 eV higher) and further off at other points. Here k is in the reciprocal axes of the conventional cell. Valleys with a barrier of under 15 meV between them count as one. Where the coupling parts the spins, a valley that is named for a point may lie beside it. Where two bands cross, the interpolation can make the crossing look like a valley.", "The sums count the calculated bands' states within 1.2 eV of the band edges, with BoltzTraP2's limit on the Fermi function's argument (fd._FD_XMAX) set to 60. For the second set, our script finds the mean squared velocity at each energy in bins of 0.005 meV, on up to eight randomly shifted k-meshes.", "BoltzTraP2 interpolated the bands from 489 k-points that symmetry leaves distinct, and misses further points near the edges by about 2 meV. The crystal's lattice planes lie up to 10.8 Å apart, so each k-point near a band edge was put on a line of 12 across the zone, at right angles to those planes. As a check, the sums were repeated with lines of half as many, and with a Fourier series that is smoother from one line to the next, each time with other random shifts. That changes the given tables of Seebeck coefficients and conductivities by 2% or less, with a coefficient's size taken as at least 86 μV/K and at most 500.", "The highest power factor is sought among the dopings of 10¹⁷ to 10²¹ per cm³ that give the coefficient the carriers' own sign, and leave the Fermi level within 0.5 eV of the gap. At 900 K it is still rising at one of those limits."]}, "run_times": {"this_property": ["r²SCAN single point, 2 runs (18 atoms): 14 s (48 k-points) and 20 s (168 k-points) on 4 vCPUs (AMD EPYC).", "r²SCAN single point with band energies, 2 runs (18 atoms, 48 k-points): 9 s (bands at 47 k-points) and 21 s (bands at 77 k-points) on 16 vCPUs (AMD EPYC).", "r²SCAN single point with band energies (18 atoms, 48 k-points, bands at 21 k-points): 17 s on 4 vCPUs (AMD EPYC).", "r²SCAN+SOC single point with band energies, 3 runs (18 atoms, 48 k-points): from 16 s (bands at 9 k-points) to 97 s (bands at 201 k-points) on 16 vCPUs, summing to 2.4 min.", "r²SCAN+SOC single point with band energies, 2 runs (18 atoms, 48 k-points): 89 s (bands at 142 k-points) and 5.0 min (bands at 143 k-points) on 16 vCPUs (Intel Xeon).", "BoltzTraP2, band interpolation and Boltzmann transport, 3 runs (18 atoms, 22 bands): from 21 s to 41 s (both of those: 489 irreducible k-points) on 4 vCPUs (AMD EPYC), summing to 85 s.", "BoltzTraP2, band interpolation and search for valleys (18 atoms, 22 bands, 210 irreducible k-points): 2 s on 4 vCPUs (Intel Xeon).", "Together these used 2.6 vCPU-hours."]}}